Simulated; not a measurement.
{"formula": "CePt2", "space_group": "Fd-3m", "property": "relaxed structure and ground state", "method": {"name": "BEEF-vdW", "program": "VASP 6.6.1", "in_general": "The crystal is relaxed with density functional theory in VASP, a plane-wave PAW code, using BEEF-vdW, a nonlocal van der Waals functional that was trained on molecules, solids and surfaces, with spin. DFT starts from a learned potential's guess (PET-MAD or PET-OMat) where that lies near the starting structure, and from the starting structure too where the guess goes far. A few collinear magnetic orders are tried wherever a moment survives, and the relaxation keeps the starting symmetry unless such an order lowers it. All this is at 0 K, for perfectly ordered crystals, without zero-point energy, spin–orbit coupling or a Hubbard U. VASP gives the energies, forces and stresses, and our own optimiser moves the atoms and the cell, with the stress corrected for the finite cutoff."}, "notes": ["Ce's 4f electrons are in the valence. Functionals often place such levels poorly, and we haven't tested BEEF-vdW on them."], "caution": "Some of these results are doubtful; see the notes after them.", "values": {"volume_Å3_per_atom": 20.15, "density_g_per_cm3": 14.56, "formation_energy_eV_per_atom": -1.034, "band_gap_eV": 0.0, "magnetic_order": "ferromagnetic", "net_spin_moment_μB_per_formula_unit": 1.02, "largest_atomic_spin_moment_μB": 1.03}, "structure": {"origin_choice": 2, "cell": {"a": 7.85}, "sites": [["Ce", "8a", 0.125, 0.125, 0.125], ["Pt", "16d", 0.5, 0.5, 0.5]], "relaxed_in": "BEEF-vdW", "starting_structure": "a calculated one from the Materials Project", "before_relaxation": {"space_group": "Fd-3m", "origin_choice": 2, "cell": {"a": 7.762}, "sites": [["Ce", "8a", 0.125, 0.125, 0.125], ["Pt", "16d", 0.5, 0.5, 0.5]]}}, "notes_on_the_results": {"notes": ["Relaxed CePt₂: space group Fd-3m, 6 atoms in the primitive cell, 20.15 Å³ per atom, 14.56 g/cm³", "Neighbours: Ce has 12 Pt at 3.25 Å and 4 Ce at 3.40 Å. Pt has 6 Pt at 2.78 Å and 6 Ce at 3.25 Å [icosahedron].", "Formation energy: −1.034 eV per atom, from fcc Ce (space group Fm-3m) and fcc Pt (space group Fm-3m, ferromagnetic in BEEF-vdW, unlike the real metal).", "Magnetism: ferromagnetic, with a net moment of 1.02 μB per formula unit (μ₀M = 0.197 T). The moments within atomic spheres, whose radii are about 0.4 of each atom's shortest bond and so grow with it, are Ce 1.03, Pt −0.06 μB.", "This is the lowest state found from six collinear starts. On the structure to which parallel spins first relaxed, rougher runs with fewer k-points give the states these energies in meV per Ce, by the share of Ce–Ce pairs that are opposed: 1/4 at 3.40 Å, −63; half at 3.40 Å, −55; 3/4 at 3.40 Å, −50; parallel, 0. With each relaxed and with the full k-points, the best other state lies 11.4 meV per Ce higher. The list leaves out the state without moments, which lies at +61.", "Parallel spins gain 80 meV per Ce in another structure, to which an opposed order led, and the comparison allows for that. Much of that gain may come from another filling of the f orbitals, and not from the atoms' moves.", "The list is from before parallel spins gained 80 meV per Ce, so its differences hold much of that gain, and aren't couplings of the spins.", "Band gap (BEEF-vdW): none, so it is a metal. The density of states at the Fermi level, averaged over about 0.1 eV, is 1.20 per eV per atom. Its spin polarisation is 71%, in favour of the majority spin."]}, "run_times": {"this_calculation": ["VASP, BEEF-vdW single point, 15 runs: from 76 s (6 atoms, 6×6×6 k-mesh, light settings) to 62 min (12 atoms, 108 k-points, spin-polarised, light settings) on 16 vCPUs, summing to 3.2 h.", "The learned potential PET-OMat, finite-difference Hessian to precondition DFT's relaxation, 4 runs: from 6 s to 13 s (both of those: 12 atoms) on 4 vCPUs (AMD EPYC), summing to 41 s.", "VASP, BEEF-vdW relaxation, 5 runs (spin-polarised): from 27 min (12 atoms, 108 k-points, 4 steps) to 90 min (12 atoms, 108 k-points, 7 steps) on 16 vCPUs, summing to 3.8 h.", "VASP, BEEF-vdW single point with band energies (12 atoms, 196 k-points, bands at 68 k-points, spin-polarised): 23 min on 16 vCPUs (AMD EPYC).", "Together these used 119 vCPU-hours."]}}